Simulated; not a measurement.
{"formula": "MoRh2Zn", "space_group": "P4/mmm", "property": "electron–phonon coupling and superconductivity", "method": {"name": "Harmonic phonons and their coupling to the electrons by linear response in r²SCAN, without spin–orbit coupling, and then the isotropic Eliashberg equations, with an assumed μ* of 0.13, the conventional value (arXiv:cond-mat/9604124), which we take at the phonons' root mean square energy", "program": "dft", "known_error": "In our tests on 39 superconductors it gave 0.3 to 5.5 times the measured transition temperature, and typically 1.3 times, on 20 its λ was typically 1.5 times the value inferred from experiment, and a few metals that hardly superconduct, or don't, got transitions of up to 12 K."}, "notes": ["The mesh of phonons stands for a supercell 11 Å wide. The electrons' smearing of 0.4 eV, with which the phonons were calculated, can hide a weak charge-density wave. For the sums over the Fermi surface, the phonons and their coupling were interpolated onto a much denser mesh.", "Our own script gets the gap at 0 K, which is Δ and not 2Δ, from the isotropic transition by Mitrović's fit, the coherence length from that gap, and the penetration depth from λ and the plasma energy, as means over directions for a crystal without defects."], "values": {"electron_phonon_coupling_lambda": 0.5, "lambda_by_the_element_that_moves": {"Mo": 0.2, "Rh": 0.2, "Zn": 0.09}, "three_lowest_branches_share_of_lambda_percent": 53, "most_strongly_coupled_share_of_the_zone_that_gives_half_of_lambda_percent": 36, "superconducting_temperature_K": 1.3, "superconducting_temperature_at_other_mu_star_K": {"0.10": 2.2, "0.16": 0.64}, "superconducting_temperature_anisotropic_K": 2.6, "superconducting_temperature_by_mcmillans_formula_K": 1.4, "superconducting_temperature_by_allen_and_dynes_formula_K": 1.4, "superconducting_gap_meV": 0.2, "gap_spread_percent": 160, "london_penetration_depth_nm": 37, "coherence_length_nm": 450, "sommerfeld_coefficient_with_phonon_enhancement_mJ_per_K2_per_mol_of_formula_units": 8.0, "states_of_both_spins_at_fermi_level_per_eV_per_atom": 0.57, "plasma_energy_eV": 6.5, "root_mean_square_fermi_speed_1e6_m_per_s": 0.63, "coupling_weighted_logarithmic_mean_phonon_energy_meV": 17, "coupling_weighted_root_mean_square_phonon_energy_meV": 19, "lambda_times_mean_square_phonon_energy_meV2": 180, "phonon_energy_below_which_half_of_lambda_lies_meV": 17, "highest_phonon_energy_meV": 32}, "structure": {"cell": {"a": 2.808, "c": 7.069}, "sites": [["Mo", "1a", 0, 0, 0], ["Rh", "2h", 0.5, 0.5, 0.2568], ["Zn", "1b", 0, 0, 0.5]], "relaxed_in": "r²SCAN", "starting_structure": "a calculated one from the Alexandria database"}, "ground_state": {"method": "r²SCAN", "program": "dft", "energy_above_hull_meV_per_atom": 0, "magnetic_order": "none"}, "notes_on_the_results": {"notes": ["The anisotropic transition temperature is from equations that let the gap vary over the Fermi surface, and follow the density of states away from the Fermi level. At a quarter of that temperature, the middle 90% of the states at the Fermi level have gaps of 0.09 to 0.54 meV, a spread of 159% of their mean.", "With an eighth of the points on the mesh for the Fermi surface, λ comes out within 1%, and the transition within 0.1 K. The full mesh's density of states is within 3% of the converged one. The phonons' own mesh wasn't refined. Correcting the interpolated phonons on a finer mesh of k-points moves λ by an estimated 15%, so it is rougher than usual."]}, "run_times": {"this_property": ["r²SCAN single point (4 atoms, 192 k-points): 6 s on 4 vCPUs (Intel Xeon).", "r²SCAN relaxation (4 atoms, 726 k-points, 4 steps): 8 s on 4 vCPUs (Intel Xeon).", "r²SCAN relaxation (4 atoms, 3,888 k-points, 3 steps): 11 s on 16 vCPUs (Intel Xeon).", "r²SCAN DFPT electron–phonon coupling with its ground state, Boltzmann resistivity and Eliashberg equations (4 atoms, 864 k-points, 32-point q-mesh, 16,384-point fine k- and q-mesh): 6.4 min on 60 vCPUs (Intel Xeon).", "Together these used 6.5 vCPU-hours."]}}